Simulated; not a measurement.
{"formula": "NiSc2N2", "space_group": "I4/mmm", "property": "optical response and colour of a metal", "method": {"name": "r²SCAN", "program": "dft", "known_error": "In our tests on 21 metals, its reflectance near 633 nm missed the measured one by 4 percentage points in the median, but by 19 to 28 in copper, TiN and AuAl₂, and in an earlier test by 38 in VN."}, "notes": ["The spectrum is that of independent particles, without local fields or spin–orbit coupling. The free electrons' damping isn't calculated, but taken as 0.1 eV. The transitions between bands are smeared by 0.1 eV, and their lifetimes, which would smooth peaks and dips, are left out.", "A reflectance is a flat surface's at normal incidence, and the colour is that of its mirror reflection in daylight. They and ε are means over polarisations. The film is free-standing and has that mean ε, and the sunlight is AM1.5G. The sphere is far smaller than the wavelength, and a value for a range is a mean over photon energy. The dip is the lowest clear local minimum from 390 to 750 nm, and its place is only rough.", "The lowest plasmon is taken as the first energy at which ε₁ rises through zero with an ε₂ under 2, or under 5 if that zero is sharp. The strongest peak of energy loss can lie far higher. Over 8 eV ε₁ often grazes zero, so the plasmon can be many eV wide, and another zero could have counted. Its energy hasn't been tested against measurement."], "values": {"unscreened_plasma_energy_of_free_electrons_eV": 2.45, "least_unscreened_plasma_energy_over_polarisations_eV": 1.61, "polarisation_of_plasmon_and_onset": "across c", "lowest_plasmon_eV": 12.59, "interband_onset_eV": null, "reflectance_percent": {"450 nm": 24, "550 nm": 28, "633 nm": 28, "650 nm": 29}, "permittivity_at_633_nm": {"ε1": 2.4, "ε2": 6.1}, "dip_in_reflectance": {"wavelength_nm": 420, "reflectance_percent": 21}, "interband_ε2": {"0.5 eV": 38, "0.75 eV": 43, "1 eV": 25, "1.25 eV": 11, "1.5 eV": 8.1, "2 eV": 6.0, "3 eV": 4.1, "5 eV": 7.6}, "colour_CIELAB": {"L*": 60, "a*": -4, "b*": 5, "C*": 7}, "sunlight_absorbed_by_an_opaque_piece_percent": 58, "daylight_through_a_10_nm_film_percent": 54, "width_of_hyperbolic_range_eV": 0.0, "absorption_of_a_small_sphere_in_water_um2_per_um3": {"400 to 700 nm": 18, "700 to 1350 nm": 13}, "mean_interband_ε2_from_800_to_2500_nm": 25}, "structure": {"cell": {"a": 3.159, "c": 11.732}, "sites": [["Ni", "2a", 0, 0, 0], ["Sc", "4e", 0, 0, 0.3438], ["N", "4e", 0, 0, 0.1598]], "relaxed_in": "r²SCAN", "starting_structure": "a calculated one from the Alexandria database"}, "ground_state": {"method": "r²SCAN", "program": "dft", "energy_above_hull_meV_per_atom": 135, "magnetic_order": "none"}, "notes_on_the_results": {"notes": ["The free electrons' plasma energy is 2.45 eV (2.8 across c and 1.6 along c). The plasmon is given for light polarised across c, where the crystal conducts best. That polarisation's ε₁ first rises through zero at 0.37 eV, but with an ε₂ of 36 that is too damped to count as a plasmon. The lowest zero that is sharp, or has little loss, is the plasmon at 12.59 eV.", "Up to 8 eV, the mean ε₂ of the transitions between bands has local peaks of 46 at 0.7 eV and 11 at 4.5 eV. For light polarised across c, the ε₂ of the transitions between bands is already over 1 at 0.3 eV, the lowest energy that is looked at, so no onset is given. A clear window, in which it stays under 1 just above the plasmon, is looked for only where the plasmon lies under 5 eV.", "At 633 nm, depending on the polarisation, it reflects 25% across c and 34% along c, a contrast of 10 points by the unrounded values.", "Between 0.5 and 5 eV, a small sphere of it in water absorbs with its most prominent peak at 2.69 eV, where its cross-section for each volume is 22 μm² per μm³ and ε is 2.6 + 5.3i for the polarisation that absorbs most. By 5 eV that cross-section has risen further, to 48. The sphere's plasmon needs ε₁ near −3.5 and a small ε₂.", "From 4.52 eV to 5.40 eV, ε₁ is negative for one polarisation and positive for another, and that is the widest of several such stretches. But to count as hyperbolic it has to be larger in size than ε₂ in both, and no such range is 0.05 eV wide. Within that stretch it comes nearest at 4.76 eV, where ε is 4.7 + 8.1i across c and −2.9 + 9.7i along c."]}, "run_times": {"this_property": ["r²SCAN single point with independent-particle optics (5 atoms, 1,125 k-points, 61 bands, k·p interpolation between the k-points): 33 s on 4 vCPUs (AMD EPYC)."]}}